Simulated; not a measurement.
{"property": "hyperfine couplings of a paramagnetic defect, as ESR and ENDOR would see them", "host": "wurtzite GaN", "formula": "GaN", "defect": "Mn on a site of Ga next to an interstitial Li", "symbol": "Mn_Ga–Li_i", "charge": 1, "spin_S": "2", "method": "Every coupling is calculated by DFT, and not measured, in the plane-wave PAW program VASP 6.6.1 (a patched build), with the tensors as in Szász, Hornos, Marsman and Gali (Phys. Rev. B 88, 075202). Each is under its method's name: the screened hybrid HSE06; DD-PBE0, an unscreened hybrid with a share of 1/ε∞ = 0.184 of exact exchange (with ε∞ from r²SCAN in our DFT code); the meta-GGA r²SCAN; or the GGA PBEsol. With less exact exchange a trapped carrier tends to spread further. The cell has 156 sites, on r²SCAN's lattice from our DFT code, with the Γ point alone, a cutoff of 435 eV and the PAW files Ga_d_GW, Li_sv_GW, Mn_pv and N. The starting structure and the spin came from an earlier search over sites, shapes and spins, in r²SCAN and HSE06 in our DFT code. HSE06 relaxed it at that spin, aiming at forces under 0.05 eV/Å. Each method was then made self-consistent at that one structure and spin, from HSE06's orbitals. To show the one k-point's error, which is probably smaller in the hybrids, PBEsol was also run on a 2×2×2 Monkhorst–Pack mesh. The contact term includes VASP's perturbative term for the core's polarisation at Mn and N, which VASP finds with a GGA's potential in every method. It leaves out the frozen core's polarisation at Ga. No zero-field splitting is given, since this method can't give one for spins on heavier atoms or on separate anions. The calculation is scalar-relativistic, with no spin–orbit coupling, and so has no g shift and no orbital term. It has no vibrations either. Nuclear spins, moments and abundances are from EasySpin's table, after Stone (IAEA INDC(NDS)-0658 and 0650).", "lab_check": "For transition-metal guests' own nuclei, the method missed its check against 28 measured couplings: HSE06's median error in a coupling's size was 39%, with 8 within 30%. DD-PBE0's was 39%, r²SCAN's 51% and PBEsol's 48%. Even the 16 d³ and d⁵ ions of V to Fe, which have little orbital moment, were all too small in size in HSE06, by 30 to 57%. The 5 d⁷ and d⁸ ions of Co, Ni and Cu, whose orbital term is left out, were all too large, by 15 to 216%. For nuclei other than transition-metal guests' own, the method passed its check against 73 measured couplings of 45 centres: HSE06's median error in a coupling's size was 7%, with 65 within 30%. DD-PBE0's was 7%, r²SCAN's 10% and PBEsol's 19%. HSE06's median error in 16 measured quadrupole couplings' sizes was 8%, and 58 of 71 centres had the point group of their source's model. Signs weren't checked, and many of the measured values were read from abstracts or from others' tables. Another 8 measured centres have no finished calculation.", "known_error": "In tests in HSE06 on a few centres, the largest coupling of the atom with the most spin changed by up to 7% in a cell twice as large (5 centres, in SiC, AlN, Si₃N₄ and HfO₂), by up to 3% with a higher cutoff and finer grids (9 centres), and by under 1% when relaxed further (10). In the first two of those tests, weaker couplings changed by up to 11% and 6%. All of those were at the Γ point. For five more centres in smaller cells of InGaZnO₄, In₂O₃ and ZnO, three of them at a mean-value point, the higher cutoff and finer grids changed none by over 4%. In narrower gaps the spin reaches further, and the errors are larger: for Se⁺ in Si, in PBEsol, 512 sites on a mesh changed the nearest Si's coupling by about 20%, and a weaker one by over a factor of two. Each PAW file was tested on a few small radicals or free ions, against all-electron X2C in PySCF in the same functional, with the coupling's operator by our own code. Each isotope below has VASP's error in a for the worst test with s-like spin, and for the worst with pure p or d spin, whose a comes from polarisation alone, where there was such a test. Those errors are percentages of the all-electron HSE06 value, and a positive one lies on the side away from zero. With p or d spin, much of r²SCAN's and PBEsol's difference from HSE06 in a is this error in the core's treatment, so b and the atoms' spins compare the functionals more fairly. The field gradients weren't tested in that way. Quadrupole couplings of B, Zn, Ga, Ge and In may be somewhat off. Searching 61 defects again, with three times the random moves, found a lower state at 7 of their 183 stable charges (4%).", "definitions": "Couplings are for H = S·A·I, with the state's whole spin S, and include the sign of the isotope's magnetic moment. The isotropic part a is the contact term. The axial part b is half of the dipolar principal value of largest size, so an axial tensor has a + 2b along its axis and a − b across it. At g = 2, 28.0 MHz splits a line by 1 mT. Vzz is the electric field gradient's principal value of largest size, and η is |Vxx − Vyy|/|Vzz|. In the methods other than HSE06, b and Vzz are from the principal values whose axes lie nearest to HSE06's. An atom's spin is the net spin, in electrons, of all the space that is nearer to it than to any other atom, so a vacancy's is shared among its neighbours. The parts by angular momentum are those within its PAW sphere, which misses much of a diffuse orbital and can take in some of a neighbour's. Places are in Å from the defect's middle. They and the axes are in the Cartesian frame of the primitive cell below. A small v is a vacancy.", "notes": ["Spin lies in the d shell of Mn. Except in high-spin d⁵ and octahedral d³, the missing orbital term can change its couplings by up to a factor of three, or even their sign.", "The quadrupole coupling of Li may be somewhat too large. "], "structure_in_HSE06": {"in_words": "One Li lies between the sites, with 4 N at 1.93 to 2.51 Å, 5 Ga at 2.33 to 2.44 Å and 1 Mn at 2.35 Å. One Mn lies on a 4-fold site of Ga, with 4 N at 1.91 to 2.13 Å and 1 Li at 2.35 Å. Those two atoms are 2.35 Å apart.", "atoms_as_element_x_y_z_spin": ["Li 0.84 -0.45 0.68 0.02", "Mn -0.84 0.45 -0.68 3.80", "N -2.37 1.47 -1.18 0.04", "N -0.62 -1.41 -1.12 -0.03", "N -0.70 0.42 1.45 0.06", "N 0.89 -2.27 1.43 0.00", "N 2.44 0.44 1.42 0.00", "N 0.88 1.33 -1.15 -0.01", "Ga 2.56 0.49 -0.58 0.01", "Ga 0.94 -2.43 -0.56 0.01", "Ga 0.87 1.44 2.14 0.00", "Ga -0.77 -1.42 2.16 0.01", "Ga 2.54 -1.42 2.14 0.00", "N 2.49 -1.39 -1.13 0.00"]}, "spin_on_all_atoms_by_element": {"HSE06": {"Ga": 0.1, "Li": 0.02, "Mn": 3.8, "N": 0.07}, "DD-PBE0": {"Ga": 0.11, "Li": 0.02, "Mn": 3.74, "N": 0.13}, "r²SCAN": {"Ga": 0.12, "Li": 0.03, "Mn": 3.7, "N": 0.15}, "PBEsol": {"Ga": 0.15, "Li": 0.03, "Mn": 3.53, "N": 0.3}, "PBEsol on the mesh": {"Ga": 0.15, "Li": 0.03, "Mn": 3.52, "N": 0.3}}, "isotopes": {"⁵⁵Mn": {"I": "5/2", "γ/2π_MHz/T": 10.529, "Q_barn": 0.33, "natural_abundance_percent": 100.0, "tests_on_radicals": {"with pure d spin": {"all_electron_a_in_HSE06_MHz": -291, "VASP's_error_percent": {"HSE06": -9, "r²SCAN": 13, "PBEsol": 0}}}}, "⁷Li": {"I": "3/2", "γ/2π_MHz/T": 16.548, "Q_barn": -0.04, "natural_abundance_percent": 92.41, "tests_on_radicals": {"with s-like spin": {"all_electron_a_in_HSE06_MHz": 385, "VASP's_error_percent": {"HSE06": -5, "r²SCAN": -7, "PBEsol": -4}}}}, "⁶⁹Ga": {"I": "3/2", "γ/2π_MHz/T": 10.248, "Q_barn": 0.171, "natural_abundance_percent": 60.108, "tests_on_radicals": {"with s-like spin": {"all_electron_a_in_HSE06_MHz": 1783, "VASP's_error_percent": {"HSE06": -1, "r²SCAN": -3, "PBEsol": 0}}, "with pure p spin": {"all_electron_a_in_HSE06_MHz": -310, "VASP's_error_percent": {"HSE06": 22, "r²SCAN": 31, "PBEsol": 5}}, "VASP's_error_in_b_in_HSE06_percent": -2}}, "¹⁴N": {"I": "1", "γ/2π_MHz/T": 3.078, "Q_barn": 0.02044, "natural_abundance_percent": 99.632, "tests_on_radicals": {"with s-like spin": {"all_electron_a_in_HSE06_MHz": 127, "VASP's_error_percent": {"HSE06": 2, "r²SCAN": 13, "PBEsol": 5}}, "with pure p spin": {"all_electron_a_in_HSE06_MHz": 26.2, "VASP's_error_percent": {"HSE06": 6, "r²SCAN": 67, "PBEsol": 22}}, "VASP's_error_in_b_in_HSE06_percent": 3}}}, "about_the_shells": "No symmetry was imposed on the runs. The approximate point group has those of the crystal's operations that keep the nearby atoms within 0.07 Å (0.2 Å in a flexible network, if its bonds match), and the main spins and their couplings within 15%, in HSE06 or on a mesh if one was run. Spins and tensors are averaged over it, since the supercell and its k-point often have less symmetry than the defect. Where they split like nuclei by more than that, the group found is too low. A shell is the nuclei of one element that lie about as far from the defect's middle and whose principal values match within about 5% of the largest, by symmetry or by chance. Its values are their mean, and its place, neighbours and axis are those of one of them. Only the defect's own atoms, those with the most spin and the most strongly coupled are given, and none that lies nearly as close to the defect's image in the next cell. The values are for one frozen structure, whose spin can be gathered on fewer atoms than ESR finds. A real centre that hops or tunnels between like distortions shows their average, and one on another of the host's sites may differ.", "approximate_point_group": "C1", "shells": [{"nucleus": "⁵⁵Mn", "count": 1, "role": "the defect's own and the one with the most spin in HSE06", "place_Å": "-0.84 0.45 -0.68", "neighbours": "4 N at 1.91 to 2.13 Å and 1 Li at 2.35 Å", "spin_on_each_atom": {"HSE06": 3.804, "DD-PBE0": 3.742, "r²SCAN": 3.703, "PBEsol": 3.526, "PBEsol on the mesh": 3.523}, "spin_in_its_sphere_in_HSE06": {"s": 0.029, "p": 0.056, "d": 3.641}, "isotropic_a_MHz": {"HSE06": -83.7, "DD-PBE0": -80.3, "r²SCAN": -53.7, "PBEsol": -65.0, "PBEsol on the mesh": -65.9}, "core's_part_of_a_in_HSE06_MHz": -234, "axial_b_MHz": {"HSE06": 20.2, "DD-PBE0": 19.9, "r²SCAN": 18.5, "PBEsol": 18.3, "PBEsol on the mesh": 18.5}, "principal_values_in_HSE06_MHz": [-120, -87.4, -43.4], "quadrupole_coupling_eQVzz/h_MHz": {"HSE06": -50.5, "DD-PBE0": -49.6, "r²SCAN": -48.9, "PBEsol": -47.2, "PBEsol on the mesh": -46.6}, "η_in_HSE06": 0.66}, {"nucleus": "⁷Li", "count": 1, "role": "the defect's own", "place_Å": "0.84 -0.45 0.68", "from_the_nearest_atom_with_the_most_spin_Å": 2.35, "neighbours": "3 N at 1.93 to 1.97 Å, 5 Ga at 2.33 to 2.44 Å and 1 Mn at 2.35 Å", "spin_on_each_atom": {"HSE06": 0.023, "DD-PBE0": 0.024, "r²SCAN": 0.025, "PBEsol": 0.03, "PBEsol on the mesh": 0.03}, "spin_in_its_sphere_in_HSE06": {"s": 0.001, "p": 0.002}, "isotropic_a_MHz": {"HSE06": 1.34, "DD-PBE0": 1.46, "PBEsol": 1.82, "PBEsol on the mesh": 1.82}, "axial_b_MHz": {"HSE06": 2.36, "DD-PBE0": 2.33, "r²SCAN": 2.32, "PBEsol": 2.24, "PBEsol on the mesh": 2.24}, "principal_values_in_HSE06_MHz": [6.06, -1.14, -0.9], "axis_of_b_in_HSE06": "0.72 -0.39 0.58", "quadrupole_coupling_eQVzz/h_MHz": {"HSE06": -0.17, "DD-PBE0": -0.17, "r²SCAN": -0.17, "PBEsol": -0.15, "PBEsol on the mesh": -0.15}}, {"nucleus": "⁶⁹Ga", "count": 1, "place_Å": "0.94 -2.43 -0.56", "from_the_nearest_atom_with_the_most_spin_Å": 3.39, "neighbours": "4 N at 1.88 to 2.00 Å and 1 Li at 2.33 Å", "spin_on_each_atom": {"HSE06": 0.013, "DD-PBE0": 0.014, "r²SCAN": 0.015, "PBEsol": 0.017, "PBEsol on the mesh": 0.017}, "spin_in_its_sphere_in_HSE06": {"s": 0.005, "p": 0.009, "d": 0.002}, "isotropic_a_MHz": {"HSE06": 21.8, "DD-PBE0": 23.1, "r²SCAN": 27.3, "PBEsol": 29.5, "PBEsol on the mesh": 30.7}, "axial_b_MHz": {"HSE06": 1.5, "DD-PBE0": 1.55, "r²SCAN": 1.63, "PBEsol": 1.71, "PBEsol on the mesh": 1.68}, "principal_values_in_HSE06_MHz": [24.8, 20.5, 20.2], "axis_of_b_in_HSE06": "0.79 -0.53 0.30", "quadrupole_coupling_eQVzz/h_MHz": {"HSE06": -25.2, "DD-PBE0": -25.0, "r²SCAN": -24.6, "PBEsol": -24.2, "PBEsol on the mesh": -24.3}, "η_in_HSE06": 0.5}, {"nucleus": "⁶⁹Ga", "count": 1, "place_Å": "2.56 0.49 -0.58", "from_the_nearest_atom_with_the_most_spin_Å": 3.4, "neighbours": "4 N at 1.89 to 2.01 Å and 1 Li at 2.33 Å", "spin_on_each_atom": {"HSE06": 0.008, "DD-PBE0": 0.009, "r²SCAN": 0.011, "PBEsol": 0.012, "PBEsol on the mesh": 0.012}, "spin_in_its_sphere_in_HSE06": {"s": 0.004, "p": 0.005, "d": 0.001}, "isotropic_a_MHz": {"HSE06": 17.4, "DD-PBE0": 18.5, "r²SCAN": 22.0, "PBEsol": 24.1, "PBEsol on the mesh": 24.2}, "axial_b_MHz": {"HSE06": 0.97, "DD-PBE0": 1.02, "r²SCAN": 1.06, "PBEsol": 1.19, "PBEsol on the mesh": 1.17}, "principal_values_in_HSE06_MHz": [19.3, 16.6, 16.2], "axis_of_b_in_HSE06": "0.92 -0.26 0.29", "quadrupole_coupling_eQVzz/h_MHz": {"HSE06": -24.1, "DD-PBE0": -23.9, "r²SCAN": -23.5, "PBEsol": -23.1, "PBEsol on the mesh": -23.2}, "η_in_HSE06": 0.54}, {"nucleus": "⁶⁹Ga", "count": 1, "place_Å": "-0.68 -1.39 -3.11", "from_the_nearest_atom_with_the_most_spin_Å": 3.06, "neighbours": "4 N at 1.93 to 1.99 Å", "spin_on_each_atom": {"HSE06": 0.007, "DD-PBE0": 0.007, "r²SCAN": 0.008, "PBEsol": 0.01, "PBEsol on the mesh": 0.01}, "spin_in_its_sphere_in_HSE06": {"s": 0.003, "p": 0.004}, "isotropic_a_MHz": {"HSE06": 15.2, "DD-PBE0": 15.8, "r²SCAN": 18.0, "PBEsol": 18.3, "PBEsol on the mesh": 18.7}, "axial_b_MHz": {"HSE06": 1.06, "DD-PBE0": 1.09, "r²SCAN": 1.09, "PBEsol": 1.25, "PBEsol on the mesh": 1.25}, "principal_values_in_HSE06_MHz": [17.4, 14.4, 13.9], "axis_of_b_in_HSE06": "-0.01 0.28 0.96", "quadrupole_coupling_eQVzz/h_MHz": {"HSE06": 13.6, "DD-PBE0": 13.5, "r²SCAN": 13.3, "PBEsol": 13.3, "PBEsol on the mesh": 13.4}, "η_in_HSE06": 0.27}, {"nucleus": "⁶⁹Ga", "count": 1, "place_Å": "-2.31 1.41 -3.13", "from_the_nearest_atom_with_the_most_spin_Å": 3.01, "neighbours": "4 N at 1.93 to 1.96 Å", "spin_on_each_atom": {"HSE06": 0.008, "DD-PBE0": 0.009, "r²SCAN": 0.009, "PBEsol": 0.012, "PBEsol on the mesh": 0.012}, "spin_in_its_sphere_in_HSE06": {"s": 0.003, "p": 0.004, "d": 0.002}, "isotropic_a_MHz": {"HSE06": 14.2, "DD-PBE0": 14.8, "r²SCAN": 16.7, "PBEsol": 17.6, "PBEsol on the mesh": 18.0}, "axial_b_MHz": {"HSE06": 1.07, "DD-PBE0": 1.11, "r²SCAN": 1.09, "PBEsol": 1.25, "PBEsol on the mesh": 1.26}, "principal_values_in_HSE06_MHz": [16.3, 13.5, 12.7], "axis_of_b_in_HSE06": "0.16 -0.09 0.98", "quadrupole_coupling_eQVzz/h_MHz": {"HSE06": -7.48, "DD-PBE0": -7.47, "r²SCAN": -7.3, "PBEsol": -7.29, "PBEsol on the mesh": -7.44}, "η_in_HSE06": 0.93}, {"nucleus": "⁶⁹Ga", "count": 1, "place_Å": "0.90 1.38 -3.12", "from_the_nearest_atom_with_the_most_spin_Å": 3.14, "neighbours": "4 N at 1.94 to 1.96 Å", "spin_on_each_atom": {"HSE06": 0.008, "DD-PBE0": 0.009, "r²SCAN": 0.009, "PBEsol": 0.011, "PBEsol on the mesh": 0.011}, "spin_in_its_sphere_in_HSE06": {"s": 0.003, "p": 0.004, "d": 0.001}, "isotropic_a_MHz": {"HSE06": 13.7, "DD-PBE0": 14.3, "r²SCAN": 16.1, "PBEsol": 17.1, "PBEsol on the mesh": 18.2}, "axial_b_MHz": {"HSE06": 1.01, "DD-PBE0": 1.04, "r²SCAN": 1.05, "PBEsol": 1.18, "PBEsol on the mesh": 1.17}, "principal_values_in_HSE06_MHz": [15.7, 13.0, 12.4], "axis_of_b_in_HSE06": "-0.18 -0.10 0.98", "quadrupole_coupling_eQVzz/h_MHz": {"HSE06": 7.05, "DD-PBE0": 7.03, "r²SCAN": 6.9, "PBEsol": 6.94, "PBEsol on the mesh": 7.06}, "η_in_HSE06": 0.22}, {"nucleus": "¹⁴N", "count": 1, "place_Å": "-0.70 0.42 1.45", "from_the_nearest_atom_with_the_most_spin_Å": 2.13, "neighbours": "1 Li at 1.93 Å, 3 Ga at 1.95 to 1.99 Å and 1 Mn at 2.13 Å", "spin_on_each_atom": {"HSE06": 0.06, "DD-PBE0": 0.065, "r²SCAN": 0.071, "PBEsol": 0.083, "PBEsol on the mesh": 0.083}, "spin_in_its_sphere_in_HSE06": {"s": 0.007, "p": 0.025}, "isotropic_a_MHz": {"HSE06": 5.19, "DD-PBE0": 5.31, "r²SCAN": 6.6, "PBEsol": 5.6, "PBEsol on the mesh": 5.5}, "core's_part_of_a_in_HSE06_MHz": -0.44, "axial_b_MHz": {"HSE06": 0.65, "DD-PBE0": 0.66, "r²SCAN": 0.69, "PBEsol": 0.67, "PBEsol on the mesh": 0.67}, "principal_values_in_HSE06_MHz": [6.49, 4.82, 4.27], "axis_of_b_in_HSE06": "-0.19 -0.14 0.97", "quadrupole_coupling_eQVzz/h_MHz": {"HSE06": -0.9, "DD-PBE0": -0.88, "r²SCAN": -0.86, "PBEsol": -0.77, "PBEsol on the mesh": -0.78}, "η_in_HSE06": 0.49}], "agreement_between_methods": {"about": "Each is against HSE06. The overlap is 1 − Σ|s − s′|/Σ(|s| + |s′|) over all atoms, and is 1 where their spins are the same. The counts and the mean are over the shells above that have a principal value of 5 MHz or more in HSE06, and the mean is of the changes' sizes, in the principal value whose axis lies nearest to that of HSE06's largest.", "DD-PBE0": {"overlap_of_the_atoms'_spins": 0.98, "shells_with_the_same_sign_of_a": "8 of 8", "same_strongest_shell": true, "mean_change_in_the_largest_principal_value_percent": 4}, "r²SCAN": {"overlap_of_the_atoms'_spins": 0.97, "shells_with_the_same_sign_of_a": "7 of 7", "same_strongest_shell": true, "mean_change_in_the_largest_principal_value_percent": 21}, "PBEsol": {"overlap_of_the_atoms'_spins": 0.93, "shells_with_the_same_sign_of_a": "8 of 8", "same_strongest_shell": true, "mean_change_in_the_largest_principal_value_percent": 20}}, "host_crystal": {"space_group": "P6_3mc", "primitive_cell_Å": ["3.1839 0.0000 0.0000", "-1.5920 2.7574 0.0000", "0.0000 0.0000 5.1846"], "supercell_matrix": [[3, -1, 1], [-2, -3, 2], [1, -2, -2]], "nearest_image_Å": 12.6}, "run_times": ["a rough start in PBEsol or PBEsol+U, an HSE06 relaxation, and the couplings in HSE06 and then in the three other methods, and in PBEsol on a mesh, in VASP (157 atoms): 6,796 s on 32 vCPUs (Intel Xeon)."]}